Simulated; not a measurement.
{"material": "amorphous Ge₃₄Sb₁₉Te₄₇", "nominal_atomic_percent": {"Ge": 34.0, "Sb": 19.0, "Te": 47.0}, "how_its_cells_were_made": "A learned potential (a NEP) cooled 6 melts of about 100 atoms (starting temperature 1200 K) at 0.7 K/ps, under 0.3 GPa, and another, PET-MAD, annealed them. VASP, in r²SCAN+rVV10 without spin, then relaxed each glass's atoms and volume at 0 K. The melts were cooled under a load, which was chosen to bring six trial glasses near their measured densities. So fast a quench leaves more disorder than a real glass has, and the composition may really crystallise or unmix.", "cell": "Number 6 of 6. One cell's values scatter about the glass's.", "atoms_in_the_cell": {"Ge": 35, "Sb": 20, "Te": 48}, "structure": {"method": "A learned potential's quench, last relaxed in r²SCAN+rVV10 by our DFT code.", "cubic_cell_side_angstrom": 14.825, "positions_angstrom": {"Ge": [[10.6, 11.1, 7.88], [2.38, 13.47, 2.2], [6.38, 6.5, 4.0], [13.32, 1.92, 12.31], [6.27, 4.27, 2.93], [11.66, 9.66, 0.29], [8.43, 7.73, 3.35], [12.91, 6.53, 12.93], [0.41, 5.82, 12.32], [9.94, 5.91, 2.55], [14.49, 12.19, 7.82], [0.46, 1.41, 8.91], [6.89, 1.35, 14.41], [5.47, 9.45, 10.04], [1.51, 9.54, 6.88], [7.83, 13.44, 9.94], [1.55, 10.02, 0.34], [0.42, 13.51, 13.85], [3.66, 4.2, 12.31], [13.53, 6.62, 7.93], [4.72, 10.42, 3.51], [8.14, 4.64, 1.37], [7.32, 8.25, 7.03], [9.17, 13.62, 5.48], [12.04, 3.48, 1.39], [2.43, 3.02, 9.05], [7.89, 14.8, 12.38], [5.26, 3.43, 14.2], [2.93, 5.58, 8.9], [13.41, 14.57, 3.01], [12.37, 6.89, 2.77], [13.55, 12.71, 10.1], [3.29, 8.27, 11.69], [12.29, 0.26, 6.88], [4.73, 0.89, 3.43]], "Sb": [[7.77, 9.63, 1.55], [12.27, 3.78, 10.63], [13.82, 3.8, 4.81], [8.99, 6.41, 10.89], [8.85, 0.42, 3.04], [1.13, 2.19, 1.06], [2.5, 6.51, 4.27], [9.48, 11.38, 3.16], [0.0, 14.8, 11.13], [13.96, 10.49, 11.64], [10.04, 11.07, 11.79], [11.99, 5.98, 5.39], [12.2, 11.83, 13.57], [10.12, 1.95, 10.36], [3.43, 7.63, 6.83], [5.38, 11.97, 13.02], [4.21, 0.1, 7.42], [10.91, 13.06, 9.83], [6.53, 3.44, 9.35], [6.97, 0.7, 8.42]], "Te": [[0.88, 6.97, 10.01], [2.26, 6.93, 13.84], [1.03, 1.04, 3.58], [13.22, 2.89, 8.12], [13.76, 8.16, 14.77], [1.67, 11.31, 12.68], [11.82, 9.81, 2.92], [13.71, 9.18, 7.06], [0.03, 12.16, 1.44], [5.32, 12.28, 10.17], [6.73, 2.37, 4.6], [3.66, 2.74, 6.69], [2.02, 10.71, 4.42], [4.97, 6.19, 10.73], [13.23, 1.04, 0.56], [11.65, 7.76, 10.98], [6.77, 5.64, 14.25], [9.19, 2.36, 0.64], [8.04, 12.05, 7.33], [9.3, 1.07, 6.91], [8.04, 3.31, 11.75], [0.74, 5.46, 6.5], [8.17, 8.92, 9.46], [3.9, 11.3, 1.04], [6.4, 14.36, 1.6], [4.98, 13.57, 5.13], [5.71, 9.16, 12.85], [5.28, 9.87, 6.76], [0.85, 3.26, 12.65], [9.47, 8.35, 14.51], [11.31, 4.69, 13.82], [2.12, 11.44, 8.51], [9.63, 4.56, 4.8], [4.57, 7.86, 2.61], [10.51, 0.46, 12.79], [0.73, 8.49, 3.32], [8.16, 12.38, 13.65], [9.21, 5.03, 8.51], [3.97, 3.84, 1.68], [14.37, 4.85, 2.12], [6.21, 5.9, 6.55], [10.51, 13.41, 1.46], [11.74, 1.45, 4.43], [2.69, 14.81, 14.6], [0.37, 14.61, 6.82], [11.66, 12.53, 5.76], [9.44, 8.7, 5.57], [4.27, 1.98, 10.77]]}}, "density": {"method": "The volume that VASP's r²SCAN+rVV10 gave after the learned potential's quench.", "known_error": "It was about 4% under the measured density in 32 chalcogenide glasses and films.", "g_per_cm3": 5.66}, "thermal_conductivity": {"method": "Calculated by the harmonic theory of Allen and Feldman, in r²SCAN+rVV10 without spin, by our plane-wave PAW DFT code. That relaxed the cell's atoms again at its volume, to 0.003 eV/Å, and found its force constants by perturbation theory, at 300 eV and Γ. They were interpolated to 4×4×4 wavevectors. The long-ranged forces of the Born charges are left out in this cell, where the filled and empty levels at that k-point, which may be a defect's, lie within 0.5 eV, and the levels there are smeared by 0.05 eV. A mode's diffusivity sums its couplings to the others by the heat flux, and we gave that sum's delta function a Gaussian's standard deviation of 0.3 meV, which is four spacings of the lower half of the modes. The modes have Bose–Einstein statistics, and the structure is frozen at every temperature. Anharmonicity, the long free paths of sound waves, any electrons' heat and a film's interfaces are left out.", "known_error": "It usually reads low, and it failed its check on changes. For about 35 chalcogenide glasses and films at room temperature, it gave a median of about 0.75 of the measured value, and 0.6 to 1.15 for eight in ten. Most bulk selenides read about 0.7, as did Ge₂Sb₂Te₅, the best-measured film, while one laboratory's films and two Te-rich glasses mostly read high. It followed the changes among bulk Ge–Ga–Se glasses, but among like tellurides it did worse than assuming none. Other temperatures are unchecked, and many such glasses soften or crystallise below 600 K.", "at_300_k_w_per_m_k": 0.152, "along_x_y_and_z_at_300_k_w_per_m_k": [0.153, 0.151, 0.152], "by_temperature_w_per_m_k": {"100 K": 0.142, "150 K": 0.148, "200 K": 0.15, "250 K": 0.152, "300 K": 0.152, "400 K": 0.153, "500 K": 0.153, "600 K": 0.153}}, "run_times": ["r²SCAN+rVV10 relaxation, perturbation theory and Allen–Feldman sums in our DFT code (103 atoms): 2,742 s on 16 vCPUs (AMD EPYC)."]}